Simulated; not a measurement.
{"material": "amorphous Ga₃₉Sn₃₄Zn₂₇ oxide", "family": "amorphous oxide semiconductors", "design": {"base": "Sn", "second": "Ga", "second_percent": 39, "third": "Zn", "third_percent": 27, "fourth": null, "fourth_percent": 0}, "nominal_atomic_percent": {"Ga": 15.38, "O": 60.55, "Sn": 13.41, "Zn": 10.65}, "method": "One cell of this glass, which learned potentials quenched from the melt and DFT then relaxed. One cell's values scatter about the glass's. Springs kept the hot anions from pairing. So fast a quench leaves more disorder than a real glass has, and the composition may really crystallise or unmix. VASP then calculated the cells in r²SCAN+rVV10 at one k-point, without spin. A cell counts as relaxed if no force is over 0.15 eV/Å. A learned potential proposes how the ions follow a strain or a field, and directions in which it slides are pinned. That can leave one cell's modulus a fifth too high. The moduli are Voigt's averages, an upper bound. Neighbours are counted within 1.32 times the cation's usual distance to its three nearest anions, and their means are over the cations. The mean bond length averages each kind of bond's median. The formation energy is from the elements' crystals and molecules, whose runs had their own cutoff and k-meshes, with no correction. The electrons' responses are plain r²SCAN's. ε∞ is from our DFT code, by perturbation theory on a 3×3×3 mesh, with the cells as VASP had relaxed them. The ions' part of κ is VASP's, with Born charges from a finite field at one k-point. The spectrum is VASP's, of independent electrons on a 3×3×3 mesh, with the empty bands raised by HSE06's shift. Tauc's line is fitted where α is 30,000 to 200,000 per cm, and no gap is given where it ends well below the cells' lowest transitions. The index is at 633 nm, from our DFT code's ε∞, with that spectrum's dispersion.", "check_against_measurements": {"summary": "Against measurements on dense films and bulk glasses of oxides and oxynitrides, this method's mean error, and its root-mean-square error in a change, were: density 1% low and 5% (45 cases); Young's modulus 18% low and 21% (29 cases); index 1% high and 3% (34 cases); dielectric constant κ 3% low and 37% (76 cases); Tauc gap 13% low and 23% (31 cases, and 1 with no value). Over amorphous materials of all sorts, they were 1% high and 2% for 50 bond lengths, and 1% high and 13% for 53 coordination numbers. No formation energy or thermal conductivity was compared. Those cases had ε∞ from VASP's finite field at one k-point, so the index and κ with our DFT code's ε∞ haven't been compared with measurements.", "properties": {"density": {"bar": "met", "least_change_taken_as_resolved": "12%"}, "Young's modulus": {"bar": "missed, with an error in a change of 21% (23% among films), against a bar of 11% and 64% for predicting no change", "least_change_taken_as_resolved": "26%"}, "refractive index": {"bar": "missed, with an error in a change of 4.1% among films, against a bar of 3.5% and 19% for predicting no change", "least_change_taken_as_resolved": "7%"}, "dielectric constant κ": {"bar": "missed, with an error in a change of 37% (45% among films), against a bar of 15% and 90% for predicting no change", "least_change_taken_as_resolved": "57%"}, "mean bond length": {"bar": "missed, with an error in a change of 2.7% among films, against a bar of 2% and 22% for predicting no change", "least_change_taken_as_resolved": "4%"}, "mean coordination number": {"bar": "missed, with an error in a change of 13% (15% among films), against a bar of 10% and 69% for predicting no change", "least_change_taken_as_resolved": "17%"}}}, "atoms_in_the_cell": {"Ga": 16, "O": 63, "Sn": 14, "Zn": 11}, "density_g_per_cm3": 5.968, "youngs_modulus_gpa": 129.063, "mean_coordination": 5.0, "mean_bond_length_angstrom": 1.991, "formation_energy_ev_per_atom": -1.807, "static_dielectric_constant": 12.72, "refractive_index": 2.054, "bulk_modulus_gpa": 127.002, "shear_modulus_gpa": 48.497, "electronic_dielectric_constant": 4.043, "hse06_gap_between_levels_at_gamma_ev": 2.617, "failures": [], "structure_from_the_learned_potential": {"cubic_cell_side_angstrom": 10.801, "positions_angstrom": {"Ga": [[9.059, 9.317, 6.889], [7.424, 5.153, 2.961], [10.418, 1.702, 7.506], [3.963, 6.891, 2.434], [2.668, 10.576, 7.171], [3.796, 1.072, 2.774], [9.451, 6.001, 0.871], [5.776, 9.674, 1.853], [5.837, 0.047, 4.595], [3.153, 8.904, 4.205], [0.859, 6.021, 3.025], [5.272, 3.67, 8.588], [9.853, 3.866, 4.607], [1.366, 0.753, 4.653], [9.106, 1.12, 4.969], [3.878, 8.271, 9.117]], "O": [[5.628, 9.578, 5.885], [0.574, 2.515, 1.477], [4.625, 7.415, 4.178], [2.258, 5.248, 5.849], [6.786, 0.742, 9.026], [2.141, 4.312, 10.483], [3.561, 4.127, 8.042], [2.595, 10.355, 5.357], [10.518, 8.221, 7.142], [10.511, 10.634, 4.654], [2.123, 2.282, 5.405], [0.795, 6.068, 8.163], [6.434, 3.579, 2.836], [7.678, 8.55, 7.846], [2.689, 5.551, 2.99], [7.515, 5.816, 1.171], [7.499, 6.578, 4.091], [4.809, 9.861, 9.67], [5.838, 7.689, 9.482], [10.165, 5.319, 5.86], [2.581, 7.769, 5.662], [8.556, 5.793, 7.83], [1.948, 0.461, 2.889], [8.53, 8.759, 5.188], [2.35, 0.637, 10.686], [4.622, 5.438, 1.36], [9.22, 7.354, 10.362], [2.498, 9.256, 8.401], [5.235, 7.926, 1.45], [0.919, 0.412, 7.582], [9.908, 10.437, 2.065], [10.576, 1.249, 10.228], [0.639, 3.182, 8.199], [9.741, 4.283, 0.064], [0.456, 6.395, 1.304], [7.877, 4.12, 4.99], [3.783, 6.77, 7.92], [7.238, 1.296, 5.184], [5.011, 0.741, 1.269], [7.197, 9.605, 0.567], [9.003, 0.335, 6.869], [6.036, 6.67, 6.309], [6.049, 3.015, 7.025], [5.055, 2.688, 10.206], [3.588, 1.181, 8.015], [2.963, 7.163, 10.337], [0.576, 9.418, 0.204], [9.144, 7.889, 2.158], [8.946, 10.097, 9.622], [4.37, 10.09, 3.288], [7.96, 2.085, 0.793], [9.263, 4.847, 2.701], [4.543, 4.47, 4.958], [3.299, 2.881, 2.616], [4.872, 1.6, 4.308], [0.25, 7.389, 4.21], [10.163, 2.42, 5.815], [6.866, 9.703, 3.399], [6.05, 5.133, 9.376], [9.338, 2.287, 3.498], [2.533, 8.149, 2.56], [8.856, 2.503, 8.323], [0.689, 4.284, 3.745]], "Sn": [[2.632, 3.894, 4.28], [4.052, 6.291, 5.943], [8.586, 1.297, 9.886], [6.832, 9.527, 9.357], [6.111, 3.133, 4.892], [5.898, 6.365, 0.199], [0.797, 0.546, 1.209], [9.267, 9.112, 0.578], [9.822, 8.953, 3.662], [4.175, 0.916, 9.981], [0.825, 6.775, 6.146], [2.536, 5.587, 9.035], [9.489, 3.09, 1.701], [6.526, 8.13, 4.83]], "Zn": [[8.17, 5.823, 5.881], [9.815, 7.108, 8.6], [1.066, 10.335, 9.327], [3.105, 4.217, 1.273], [6.767, 6.527, 8.116], [0.563, 3.218, 10.232], [1.643, 7.875, 0.802], [7.308, 1.556, 7.263], [6.049, 2.553, 1.211], [9.989, 4.462, 7.778], [2.405, 2.719, 7.373]]}}, "structure_relaxed_by_dft": {"cubic_cell_side_angstrom": 10.782, "positions_angstrom": {"Ga": [[9.054, 9.308, 6.894], [7.414, 5.153, 2.964], [10.409, 1.696, 7.489], [3.952, 6.872, 2.433], [2.686, 10.549, 7.157], [3.782, 1.067, 2.771], [9.421, 5.996, 0.86], [5.766, 9.663, 1.855], [5.816, 0.046, 4.596], [3.14, 8.886, 4.199], [0.826, 5.994, 3.009], [5.268, 3.664, 8.568], [9.832, 3.851, 4.608], [1.35, 0.758, 4.655], [9.085, 1.105, 4.945], [3.887, 8.252, 9.107]], "O": [[5.585, 9.554, 5.89], [0.578, 2.517, 1.473], [4.623, 7.397, 4.174], [2.249, 5.234, 5.845], [6.763, 0.761, 9.01], [2.142, 4.294, 10.461], [3.561, 4.127, 8.015], [2.596, 10.34, 5.34], [10.519, 8.218, 7.136], [10.484, 10.595, 4.646], [2.135, 2.28, 5.401], [0.799, 6.062, 8.161], [6.42, 3.571, 2.835], [7.639, 8.55, 7.812], [2.67, 5.543, 2.988], [7.496, 5.804, 1.168], [7.51, 6.583, 4.092], [4.804, 9.855, 9.647], [5.836, 7.682, 9.477], [10.149, 5.305, 5.861], [2.575, 7.753, 5.659], [8.549, 5.796, 7.831], [1.934, 0.456, 2.884], [8.513, 8.749, 5.191], [2.347, 0.624, 10.666], [4.623, 5.409, 1.373], [9.175, 7.356, 10.332], [2.493, 9.22, 8.385], [5.229, 7.911, 1.451], [0.924, 0.395, 7.551], [9.884, 10.424, 2.056], [10.552, 1.242, 10.202], [0.648, 3.178, 8.179], [9.711, 4.272, 0.04], [0.454, 6.381, 1.278], [7.868, 4.12, 4.98], [3.788, 6.756, 7.904], [7.221, 1.291, 5.172], [5.004, 0.738, 1.263], [7.188, 9.606, 0.565], [8.989, 0.349, 6.872], [6.035, 6.646, 6.305], [6.042, 3.013, 7.004], [5.044, 2.699, 10.201], [3.593, 1.185, 8.009], [2.986, 7.132, 10.338], [0.566, 9.396, 0.194], [9.12, 7.868, 2.14], [8.926, 10.088, 9.586], [4.367, 10.067, 3.279], [7.94, 2.084, 0.793], [9.264, 4.857, 2.687], [4.536, 4.462, 4.956], [3.29, 2.875, 2.614], [4.85, 1.604, 4.313], [0.245, 7.375, 4.2], [10.182, 2.388, 5.778], [6.867, 9.689, 3.405], [6.039, 5.127, 9.366], [9.298, 2.279, 3.478], [2.523, 8.145, 2.551], [8.842, 2.528, 8.3], [0.683, 4.255, 3.735]], "Sn": [[2.627, 3.888, 4.275], [4.048, 6.274, 5.934], [8.563, 1.314, 9.861], [6.82, 9.521, 9.339], [6.1, 3.13, 4.886], [5.878, 6.351, 0.203], [0.795, 0.547, 1.199], [9.245, 9.108, 0.571], [9.787, 8.923, 3.652], [4.172, 0.924, 9.974], [0.824, 6.758, 6.139], [2.54, 5.574, 9.023], [9.473, 3.091, 1.692], [6.516, 8.116, 4.845]], "Zn": [[8.164, 5.823, 5.884], [9.829, 7.1, 8.596], [1.051, 10.287, 9.29], [3.093, 4.207, 1.272], [6.768, 6.528, 8.114], [0.569, 3.206, 10.205], [1.643, 7.867, 0.796], [7.299, 1.55, 7.239], [6.034, 2.562, 1.212], [9.946, 4.436, 7.79], [2.408, 2.714, 7.355]]}}, "run_times": ["melt and quench on the learned potential PET-MAD-S 1.6, 6 runs (101 to 104 atoms): 1,936 to 3,060 s each on 16 vCPUs (AMD EPYC, Intel Xeon).", "r²SCAN response to a field in our DFT code, 4 runs (101 to 104 atoms): 30 to 32 s each on one H100."]}